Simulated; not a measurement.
{"formula": "LiAlSe2", "space_group": "Pna2_1", "property": "effective masses", "method": {"name": "r²SCAN without spin–orbit coupling or phonons, as the bare bands' conductivity masses, averaged over each edge's carriers at 300 K", "program": "The DFT code and BoltzTraP2 26.3.1", "known_error": "In our tests against HSE06 with spin–orbit coupling, r²SCAN's mean masses were 8% off for the electrons of 12 semiconductors and 13% off for the holes of nine, which were mostly too light."}, "notes": ["A carrier's mass is the harmonic mean over directions.", "The distance to the next band is the least at one k-point, among the states within 0.1 eV of the edge.", "The remaining notes are on the crystal's structure and ground state.", "The gap in r²SCAN is typically 20 to 30% too narrow, by our tests."], "values": {"electron_mass_mₑ": 0.31, "electron_masses_by_direction_mₑ": {"along c": 0.27, "along b": 0.32, "along a": 0.34}, "electron_density_of_states_mass_mₑ": 0.3, "effective_density_of_conduction_states_at_300_K_per_cm3": 4.1e+18, "conduction_bottom_at": "Γ", "distance_to_the_next_conduction_band_eV": 0.5, "hole_mass_mₑ": 1.3, "hole_masses_by_direction_mₑ": {"along a": 0.72, "along b": 2.2, "along c": 2.5}, "hole_density_of_states_mass_mₑ": 1.6, "effective_density_of_valence_states_at_300_K_per_cm3": 5.3e+19, "valence_top_at": "Γ", "distance_to_the_next_valence_band_eV": 0.02}, "structure": {"cell": {"a": 6.855, "b": 8.284, "c": 6.563}, "sites": [["Li", "4a", 0.0865, 0.1221, 0], ["Al", "4a", 0.0733, 0.626, 0.0037], ["Se", "4a", 0.0644, 0.616, 0.3692], ["Se", "4a", 0.0943, 0.1369, 0.39]], "relaxed_in": "r²SCAN", "starting_structure": "a measured one from the Crystallography Open Database"}, "ground_state": {"method": "r²SCAN", "program": "dft", "energy_above_hull_meV_per_atom": 0, "magnetic_order": "none"}, "run_times": {"this_property": ["r²SCAN single point with band energies, 6 runs (16 atoms, 36 k-points): from 11 s (bands at 36 k-points) to 50 s (bands at 320 k-points) on 16 vCPUs (AMD EPYC), summing to 3.2 min.", "BoltzTraP2, band interpolation and Boltzmann transport (16 atoms, 9 bands, 624 irreducible k-points): 15 s on 4 vCPUs (AMD EPYC).", "Together these used 53 vCPU-minutes."]}}